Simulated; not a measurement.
{"what": "The passage of one Ne atom from the gas through graphene with a ten-atom hole (two fused rings) whose 8 rim atoms each carry one H.", "series": ["Gases through graphene with a ten-atom hole (two fused rings) whose 8 rim atoms each carry one H (the gas changes)", "Ne through openings in graphene (the opening changes)", "Ne through sheets with a ten-atom hole (two fused rings) whose 8 rim atoms each carry one H (the sheet changes)"], "method": "Plane-wave PAW DFT in VASP 6.6.1, with Gaussian smearing of 0.05 eV, and a correction of the energy for the cell's dipole. Structures, and every value that names no other method, are from r²SCAN+rVV10 on a shifted 2×2 k-mesh, at its own lattice constant. Structures, paths and vibrations are on quicker settings (450 eV, coarser grids and softer datasets), and the values under energies are single points at 500 eV. At each minimum and top the next lower total moment was tried too. So was the next higher, if the free guest and the empty sheet have that much, if moments were opposed, or if the gap for turning a spin was under 1.2 eV. Where a low-lying state had two or more unpaired electrons on separate atoms, one start with those opposed was tried as well. The values of HSE06+D3(BJ), rev-vdW-DF2, RPBE+D3(0) are single points at those structures, from r²SCAN+rVV10's lowest spin state and any of another total within 0.4 eV, and not their own minima or saddles. D3 is added by the library dftd3, with no three-body term. Each value under energies includes the change that r²SCAN+rVV10 gave on a shifted 4×4 k-mesh. The periodic cell is neutral, with one guest, and the sheet free-standing, with no substrate or field. Spin is collinear, with no spin–orbit coupling. Energies are static, with no zero-point or thermal terms, except where they say so.", "search": "The learned potential PET-MAD-S 1.6 proposed the structures. It relaxed the gas from 36 random places and turns within the sheet, each at a fixed height and within 3.3 Å of the defect's middle, and from ten above it. From 1 of the lowest of those in which the gas and the sheet stayed whole, it pulled the gas out to both sides, which gave 1 whole way through. r²SCAN+rVV10 followed the lowest from end to end, by our own optimiser: each image was relaxed across the path, with a spring to its proposed place, and the saddles of any highest humps were then converged with no spring. A saddle's order was tested only in the gas's own vibrations. Minima were relaxed in r²SCAN+rVV10 with every atom free and the cell fixed. No way was tried on which the gas comes out in pieces or changes atoms with the sheet, and reactions weren't searched for, so a lower route or minimum may exist.", "lab_check": "This kind missed four of its five marks against measurements, in r²SCAN+rVV10, one of them only for want of two rates. The barriers out of bilayer silica's cage for Ar, Kr and Xe are 1% under, 11% over and 22% over those that we infer from release temperatures on Ru (Zhong et al., Adv. Funct. Mater. 29, 1806583), so their rise from Ar to Xe is 57% too steep. Ten wells on graphene are 19% deeper in all than values scaled from graphite's, and neon's twice as deep. Three wells' heights are within 4%. Of twelve measured limits on rates through perfect sheets, ten are met, and for two we have no rate. We found no measured barrier for a known vacancy, boundary or hole, so those are unchecked.", "known_errors": "The search can miss a lower path or minimum. Eight random cases were searched again, harder and from another seed: seven gave the same within 2 meV, and one a top 16% higher. In cells 1.8 times as large, three cases on graphene and h-BN had tops and wells within 7%. The other functionals are at the main one's lattice constant, so part of their spread is strain. In graphene and h-BN, RPBE gains about 0.8 eV for each Å by which the sheet's bonds lengthen in all, which can be most of a low barrier, and rev-vdW-DF2 a third of that. On the chalcogenides that turns the relaxations' noise into up to 0.01 eV, or all of helium's well. ", "definitions": "Energies count from the free, relaxed gas and the empty sheet, unless they say otherwise. The path runs from above the sheet to below it. A height is that of the gas's centre of mass over the sheet's middle plane, as that lies about the opening. A well is a minimum in which the gas is whole, and none of its atoms lies within 1.2 times their covalent radii's sum of one of the sheet's. A minimum that fails that test counts as bonded, but for a noble gas's. The energy that is simply called the well's is that of the lowest before the path's first hump, or where the faces are alike, of any deeper one after its last, whose mirror image would come first. One within the opening is any between the first and last humps, and can lie outside the sheet. The contacts are the shortest, and the tightest for the atoms' covalent radii, and needn't be whole shells. An element's widening is the mean move, away from the gas and within the sheet's plane, of its atom that is nearest to the gas and any up to 0.3 Å further.", "empty_sheet": {"cell": "C86H8", "lattice_constant_A": 2.456, "faces_are_alike": true, "widest_straight_channel_radius_to_the_nuclei_A": 2.15, "buckling_A": 0.02, "cell_moment_muB": 0, "about": "This is the lowest form that was found from starts near the plain cut. One whose atoms have hopped to other sites could be lower.", "largest_move_as_the_opening_relaxed_A": 0.33}, "free_gas": {"moment_muB": 0}, "energies": {"top_over_the_free_gas_eV": {"r²SCAN+rVV10": 0.036, "HSE06+D3(BJ)": 0.135, "rev-vdW-DF2": 0.049, "RPBE+D3(0)": -0.05}, "well_over_the_free_gas_eV": {"r²SCAN+rVV10": -0.067, "HSE06+D3(BJ)": -0.041, "rev-vdW-DF2": -0.043, "RPBE+D3(0)": -0.058}, "top_over_the_well_eV": {"r²SCAN+rVV10": 0.103, "HSE06+D3(BJ)": 0.175, "rev-vdW-DF2": 0.092, "RPBE+D3(0)": 0.008}}, "agreement": {"top_over_the_free_gas": "The 4 functionals span 0.18 eV (514% of r²SCAN+rVV10's value), and differ in sign.", "well_over_the_free_gas": "The 4 functionals span 0.026 eV (39% of r²SCAN+rVV10's value), and agree on the sign.", "note": "At the top the sheet's bonds are 0.18 Å longer in all than when it is empty. By a fit across our cases, that alone lowers RPBE+D3(0)'s value by about 0.1 eV, as the sheet isn't at its own lattice constant, so the spread here isn't that of the fully relaxed methods."}, "the_gas's_vibrations_per_cm": {"about": "Harmonic, with the sheet held still, and negative where imaginary. Those under about 100 are within the noise.", "at_the_top": [31, 117], "along_the_path": -82}, "what_zero_point_energy_would_add_to_the_top_eV": 0.01, "rates": {"about": "Passages a second through one opening, from the gas at 1 bar, by harmonic transition-state theory with no tunnelling: the prefactor times exp(−top/kT). The prefactor has the ideal gas's free energy, and its vibrations and zero-point energy, free and at the top, with the sheet held still and soft or imaginary modes taken as at least 50 cm⁻¹. It counts one saddle, however many alike there are, and assumes that the opening is empty, so it's rough, by a factor of ten or more. A method whose rate would exceed that at which the gas arrives at the channel is left out.", "at_25_C": {"the_gas's_entropy_J_per_mol_K": 146, "log10_of_arrivals_per_s": 8.7, "log10_of_the_prefactor_per_s": 7.1, "log10_of_the_rate_per_s": {"r²SCAN+rVV10": 6.5, "HSE06+D3(BJ)": 4.8, "rev-vdW-DF2": 6.3, "RPBE+D3(0)": 7.9}, "spread_in_decades": 3.1}, "at_400_C": {"the_gas's_entropy_J_per_mol_K": 163, "log10_of_arrivals_per_s": 8.5, "log10_of_the_prefactor_per_s": 7.3, "log10_of_the_rate_per_s": {"r²SCAN+rVV10": 7.0, "HSE06+D3(BJ)": 6.3, "rev-vdW-DF2": 6.9, "RPBE+D3(0)": 7.6}, "spread_in_decades": 1.4}}, "well_before_the_top": {"height_A": 1.72, "from_the_axis_A": 0.04, "closest_contacts_A": ["Ne to H 2.76", "Ne to H 2.77", "Ne to H 2.77", "Ne to H 2.79", "Ne to C 3.55", "Ne to C 3.56"], "bader_charge_e": -0.01, "largest_move_of_a_sheet_atom_A": 0.07, "cell_moment_muB": 0}, "top_of_the_path": {"height_A": 0.0, "from_the_axis_A": 0.01, "closest_contacts_A": ["Ne to H 2.29", "Ne to H 2.30", "Ne to H 2.30", "Ne to H 2.30"], "bader_charge_e": -0.02, "widening_A": {"H": 0.05}, "largest_move_of_a_sheet_atom_A": 0.69, "cell_moment_muB": 0, "energy_of_deforming_the_sheet_alone_eV": 0.04}, "path": {"about": "In r²SCAN+rVV10 on the quicker settings and the coarser mesh, with the smearing's entropy. Here energies count from the first image, in which the gas is already near the sheet, at about -0.02 eV from the free gas. The images include the saddles that were climbed. The others are only roughly relaxed, on springs, and can lie a few per cent over those. Of two humps that mirror each other only one was climbed.", "images_height_A": [3.01, 2.51, 2.0, 1.5, 1.0, 0.5, 0.0, -0.51, -1.01, -1.5, -2.0, -2.5, -3.01], "images_eV": [0.0, -0.02, -0.03, -0.03, 0.0, 0.06, 0.06, 0.06, 0.0, -0.03, -0.03, -0.01, 0.0], "saddles": [{"height_A": 0.0, "eV": 0.06}]}, "structures": {"about": "Cartesian positions in Å, from r²SCAN+rVV10, of the guest and then of 30 of the sheet's atoms about its way.", "cell": [[14.736, 8.508, 0.0], [-14.736, 8.508, 0.0], [0.0, 0.0, 14.0]], "empty": ["C 3.09 -1.78 -0.01", "C 3.11 -0.38 -0.01", "C 4.28 0.34 -0.01", "C -3.09 1.78 0.01", "C -1.88 2.50 0.01", "C -1.85 3.88 0.00", "C -0.60 4.61 0.00", "C 0.62 3.96 0.00", "C 3.12 2.51 0.00", "C 4.29 1.79 0.00", "C 1.84 4.62 0.00", "C 3.09 3.90 0.00", "C -3.09 -3.90 0.00", "C -1.84 -4.62 0.00", "C -0.62 -3.96 0.00", "C 0.60 -4.61 0.00", "C 1.85 -3.88 0.00", "C 1.88 -2.50 -0.01", "C -4.29 -1.79 0.00", "C -3.12 -2.51 0.00", "C -4.28 -0.34 0.01", "C -3.11 0.38 0.01", "H -0.62 -2.88 0.00", "H -2.19 -1.97 0.01", "H -2.14 -0.12 0.01", "H -0.97 1.91 0.01", "H 0.62 2.88 0.00", "H 2.19 1.97 0.00", "H 2.14 0.12 -0.01", "H 0.97 -1.91 -0.01"], "well_before_the_top": ["Ne 0.04 0.00 1.71", "C 3.09 -1.78 -0.04", "C 3.11 -0.38 -0.05", "C 4.28 0.34 -0.02", "C -3.09 1.78 0.00", "C -1.88 2.50 0.00", "C -1.85 3.88 0.01", "C -0.60 4.61 0.01", "C 0.62 3.96 0.02", "C 3.12 2.51 0.00", "C 4.29 1.79 -0.01", "C 1.84 4.62 0.01", "C 3.09 3.90 0.01", "C -3.09 -3.90 0.01", "C -1.84 -4.62 0.00", "C -0.62 -3.96 0.00", "C 0.60 -4.61 -0.01", "C 1.85 -3.88 -0.03", "C 1.89 -2.50 -0.05", "C -4.29 -1.79 0.01", "C -3.12 -2.51 0.01", "C -4.28 -0.34 0.01", "C -3.11 0.38 -0.01", "H -0.62 -2.88 0.00", "H -2.19 -1.97 0.02", "H -2.14 -0.12 -0.02", "H -0.97 1.91 -0.02", "H 0.62 2.88 0.02", "H 2.19 1.97 0.01", "H 2.15 0.12 -0.08", "H 0.97 -1.91 -0.07"], "top_of_the_path": ["Ne 0.00 -0.01 0.00", "C 3.11 -1.79 -0.48", "C 3.13 -0.39 -0.53", "C 4.29 0.34 -0.35", "C -3.11 1.79 0.47", "C -1.90 2.52 0.53", "C -1.86 3.89 0.35", "C -0.60 4.61 0.25", "C 0.61 3.95 0.18", "C 3.12 2.51 -0.16", "C 4.30 1.79 -0.24", "C 1.83 4.61 0.06", "C 3.08 3.90 -0.05", "C -3.08 -3.89 0.05", "C -1.83 -4.61 -0.06", "C -0.61 -3.95 -0.18", "C 0.60 -4.61 -0.25", "C 1.86 -3.89 -0.35", "C 1.90 -2.52 -0.53", "C -4.30 -1.79 0.24", "C -3.12 -2.50 0.17", "C -4.29 -0.34 0.35", "C -3.13 0.39 0.53", "H -0.61 -2.87 -0.21", "H -2.18 -1.96 0.20", "H -2.19 -0.12 0.69", "H -0.99 1.96 0.69", "H 0.61 2.87 0.21", "H 2.18 1.96 -0.19", "H 2.19 0.12 -0.69", "H 0.99 -1.96 -0.69"]}, "run_times": ["r²SCAN+rVV10 relaxations of the perfect sheet's unit in VASP, at eight lattice constants (2 atoms): 292 s on 8 vCPUs (AMD EPYC).", "starting structures, relaxed by the learned potential PET-MAD-S 1.6, 2 runs (94 atoms): 113 to 251 s each on 4 vCPUs (AMD EPYC).", "r²SCAN+rVV10 relaxation in VASP, with any trials of other spin states, 7 runs (94 to 95 atoms): 1,647 to 9,699 s each on 16 vCPUs (AMD EPYC, Intel Xeon).", "a search for resting places and paths, by the learned potential PET-MAD-S 1.6 (95 atoms): 198 s on 8 vCPUs (Intel Xeon).", "r²SCAN+rVV10 relaxation of one image across its path, in VASP, 13 runs (95 atoms): 313 to 1,146 s each on 16 vCPUs (AMD EPYC, Intel Xeon).", "r²SCAN+rVV10 search for a saddle in VASP, with the guest's vibrations and any trials of other spin states there (95 atoms): 7,062 s on 16 vCPUs (AMD EPYC).", "single points in VASP, with any trials of other spin states, by r²SCAN+rVV10, rev-vdW-DF2, RPBE+D3(0), 3 runs (94 to 95 atoms): 6,123 to 10,741 s each on 16 vCPUs (AMD EPYC).", "single points in VASP, with any trials of other spin states, by r²SCAN+rVV10, HSE06+D3(BJ), 3 runs (94 to 95 atoms): 3,631 to 4,128 s each on 32 vCPUs (AMD EPYC).", "single points in VASP, with any trials of other spin states, by r²SCAN+rVV10 (94 atoms): 2,161 s on 16 vCPUs (AMD EPYC).", "single points in VASP, with any trials of other spin states, by r²SCAN+rVV10, rev-vdW-DF2, RPBE+D3(0) (1 atoms): 248 s on 8 vCPUs (AMD EPYC).", "single points in VASP, with any trials of other spin states, by r²SCAN+rVV10, HSE06+D3(BJ) (1 atoms): 170 s on 8 vCPUs (AMD EPYC).", "single points in VASP, with any trials of other spin states, by r²SCAN+rVV10 (1 atoms): 58 s on 8 vCPUs (AMD EPYC)."]}